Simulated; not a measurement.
{"formula": "K2IrF6", "space_group": "P-3m1", "property": "Mössbauer parameters", "of": {"nucleus": "193Ir"}, "method": {"name": "r²SCAN", "program": "dft", "known_error": "These runs use the DFT code's usual PAW data, as the ground state did."}, "notes": ["The hyperfine field rests on the calculated magnetic order, leaves out its orbital and dipolar parts, which can be as large, and isn't given as a value. It has hardly been tested at this nucleus, and may be several times off.", "Spin–orbit coupling is left out, which can move the gradients at and beside Ir. In our tests it moved some heavy elements' by next to nothing, and Bi's in Bi₂Se₃ by over half.", "The gradients are those of the magnetic state, whose order, uneven filling of the orbitals or slight distortion can give a site a gradient or an asymmetry that the structure's symmetry forbids.", "The gradient at Ir depends on how its open d shell is filled, which spin–orbit coupling, left out here, can change. In our tests on four salts of Fe with nearly degenerate d orbitals, the splittings were mostly 1.6 to 3 times too large.", "The remaining notes are on the crystal's structure and ground state.", "The magnetic orders were compared without spin–orbit coupling, which is strong on Ir, and can change which is lowest.", "r²SCAN can choose the wrong magnetic order, or give one to a crystal that really has none."], "caution": "The crystal's structure or ground state is in some doubt; see the notes after the results.", "values": {"sites": {"Ir": {"isomer_shift_mm_per_s": -1.58, "quadrupole_splitting_mm_per_s": 6.78, "Vzz_1e21_V_per_m2": 44.0, "asymmetry": 0.0, "Vzz_axis": "along c", "contact_hyperfine_field_T": null}}}, "structure": {"cell": {"a": 5.766, "c": 4.583}, "sites": [["K", "2d", "1/3", "2/3", 0.2863], ["Ir", "1a", 0, 0, 0], ["F", "6i", 0.1637, 0.8363, 0.7693]], "relaxed_in": "r²SCAN", "starting_structure": "a measured one from the Crystallography Open Database"}, "ground_state": {"method": "r²SCAN", "program": "dft", "energy_above_hull_meV_per_atom": 0, "magnetic_order": "antiferromagnetic"}, "notes_on_the_results": {"notes": ["The parameters are for atoms at rest. Velocities are for the γ ray of 73 keV. The splitting has the sign of eQVzz, for the ground level's tabulated quadrupole moment Q of +751 mb (Stone, IAEA, INDC(NDS)-0833, 2021).", "At Ir the calculation gives a contact hyperfine field of size 34.6 T.", "By Löwdin's projections in the DFT code, Ir's d orbitals hold 6.73 electrons, and dxy + dx²−y² − (dxz + dyz)/2 − dz² is +0.44, with z along the axis of Vzz. These counts move charge from anions to cations, so they compare only between sites with like neighbours, and to about 0.03 electron. A positive imbalance makes Vzz more positive, but uneven p orbitals, which aren't counted, often outweigh it.", "The isomer shift is against Ir metal, from the density at the nucleus by a straight line that is fitted to the measured shifts of 7 sites. So few sites make the known error itself unsure, and five of them are complex ions, which we calculated in salts of our own choice.", "The remaining notes are on the crystal's structure and ground state.", "Learned potentials relaxed some other structures of this formula and put them higher, and DFT didn't calculate them, so one may still be lower.", "Without a U, the gap in r²SCAN of a compound with moments on an open d shell can be several times too narrow.", "We don't give the band gap with spin–orbit coupling, which is in doubt."]}, "run_times": {"this_property": ["r²SCAN single point with electric field gradients (18 atoms, 192 k-points, spin-polarised): 92 s on 4 vCPUs (Intel Xeon).", "r²SCAN single point (18 atoms, 192 k-points, spin-polarised): 23 s on 16 vCPUs (AMD EPYC).", "Together these used 12 vCPU-minutes."]}}